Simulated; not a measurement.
{"what": "Modifying a surface, as before an etch: added I, on bare ZrN(100)", "coverage": "2 I atoms in the cell, which is 2.4 per nm², or 1/4 for each (1×1) cell of the unreconstructed face", "series": "The coverage changes, through 1, 2, 4, 6 and 8 in the cell.", "method": "Plane-wave PAW DFT in our DFT code, with a smooth cutoff centred on 570 eV, a shifted 4×4 mesh, a dipole correction, and Gaussian smearing of 0.2 eV, extrapolated to zero. Slabs and gases were relaxed in r²SCAN+rVV10. RPBE and rev-vdW-DF2 are single points on the r²SCAN+rVV10 structures and lattice, and of those only rev-vdW-DF2 has dispersion. The cell keeps the untreated lattice, so a modified layer can be strained. Energies have no zero-point, thermal or spin–orbit terms, and none is a barrier. Each slab's energy had a search for lower electronic states, spin-polarised ones included. Each gas is the lowest of a few shapes, in each functional's own lowest spin, which needn't be the measured ground state.", "starting_surface": "Zr₃₂N₃₂, over 83.8 Å². The slab was cut from the bulk crystal, with 4 atomic layers. The lowest 2 are held at the bulk's places.", "search": "Basin hopping with short anneals, on the learned potentials PET-MAD-XS and PET-MAD-S (1.6), which have no spin, tried 7,117 structures, with the added atoms on the surface, in its bonds and beneath it. The lowest structures with other added elements were also tried here, first on a learned potential. The surface's own atoms could move, but none was added or lost. A structure didn't count if a molecule had come off, if two like added atoms had bonded, if one lay among the held atoms, or if it stood over 6 Å above the starting top. DFT calculated 5 of them and relaxed 5, with PET-MAD-S choosing the optimiser's steps. DFT ranked them without spin, apart from the few that had a search for lower states. The lowest in this cell needn't be the real surface's form, nor one that it can reach.", "known_errors": "This surface's values haven't been checked against measurements. On elemental metals, r²SCAN+rVV10 overbound 14 measured adatoms by a mean 12% of their bonds (0.41 eV), and RPBE erred by 5%. Against nine measured enthalpies of reactions among main-group gases, the bare electronic energies were off by a mean 2% (0.16 eV) in r²SCAN+rVV10, 8% in RPBE, 5% in rev-vdW-DF2 and 2% in HSE06. Against four of tungsten's fluorides, which also lack spin–orbit coupling, r²SCAN+rVV10 overbound by a mean 7% (0.9 eV). Removal energies haven't been checked against measurements, and aren't etch rates. They can jump by several eV between coverages, with how well the hole heals. Of about 1,600 whose remaining atoms another calculation also reached, a fifth were over 10% lower with the rest in its lowest known form. RPBE's removal energies can be far below the others'. In one test each on Si, TiN and HfO₂, relaxing the slabs in RPBE at its own volume raised them by 1, 5 and 19% (up to 0.65 eV), which closed under a fifth of that difference. A second search, twice as hard and from another seed, ended over 0.05 eV a cell above or below the first in 3 of 78 plain overlayers, and in 33 of 76 rebuilt layers. Those 33 differed by a median 3% of the mean reaction energy (0.04 eV), and four by over 10%. On the same structures and one k-point, VASP differed from our DFT code by a mean 0.7% in both 173 reaction energies (0.01 eV) and 100 removal energies (0.03 eV).", "lowest_structure_in_r²SCAN+rVV10": "The added atoms lie on the surface, and break none of its back bonds.", "reaction_energies_eV (negative is downhill)": [{"reaction": "1/2 I₂(g) → I(surface)", "mean_from_the_starting_surface": {"r²SCAN+rVV10": -2.7, "RPBE": -1.95, "rev-vdW-DF2": -2.35}, "methods_on_its_sign": "they agree", "mean_from_1_to_2_in_the_cell": {"r²SCAN+rVV10": -2.58, "RPBE": -1.76, "rev-vdW-DF2": -2.26}}, {"reaction": "I(g) → I(surface)", "mean_from_the_starting_surface": {"r²SCAN+rVV10": -3.74, "RPBE": -2.95, "rev-vdW-DF2": -3.47}, "methods_on_its_sign": "they agree"}, {"reaction": "HI(g) → I(surface) + 1/2 H₂(g)", "mean_from_the_starting_surface": {"r²SCAN+rVV10": -2.65, "RPBE": -1.92, "rev-vdW-DF2": -2.34}, "methods_on_its_sign": "they agree"}], "taking_off_an_atom": {"about": "The energy to take one atom of the surface into the gas, alone or with ligands from within 5 Å. PET-MAD-S ranked up to 12 unlike atoms that have enough within that reach, mostly with only their own and the nearest others, and DFT relaxed what the easiest of those left behind. That had no further search, so each value is an upper bound on its reaction's energy in this cell. A lone atom was taken from a modified site. Bonds and moves are net changes, since a like atom can drop into the hole. Only these products were tried.", "from_this_surface": [{"leaves_as": "Zr(g)", "its_unpaired_electrons_in_r²SCAN+rVV10": 4, "energy_eV": {"r²SCAN+rVV10": 9.04, "RPBE": 8.37, "rev-vdW-DF2": 9.66}, "methods_on_the_sign": "they agree", "bonds_cut": {"Zr–N": 5, "Zr–I": 1}, "atoms_tried": 1, "largest_move_of_the_rest_Å": 1.78}], "from_the_starting_surface": [{"leaves_as": "Zr(g)", "its_unpaired_electrons_in_r²SCAN+rVV10": 4, "energy_eV": {"r²SCAN+rVV10": 8.88, "RPBE": 8.31, "rev-vdW-DF2": 9.48}, "methods_on_the_sign": "they agree", "bonds_cut": {"Zr–N": 5}, "atoms_tried": 1, "largest_move_of_the_rest_Å": 0.18}]}, "the_modified_layer": {"about": "All in r²SCAN+rVV10, as means over each group. For the surface's own atoms, two numbers are the values before and after the modification. Bonds are judged by distance. A back bond joins two of the starting surface's atoms, other than H and terminal groups, and counts as broken once it's 25% longer or another atom has gone into it. ICOHP (more negative for a stronger covalent bond, and not a bond energy) and the bond order ICOBI come from our DFT code's own, still provisional projection, and compare only between bonds of the same elements. Bader's charges are left out where their basins are in doubt. Löwdin's depend on the projection, and show only trends.", "added_atoms": [{"atoms": "2 I, bonded to 2 Zr", "height_over_those_Å": 2.7, "Bader_charge_e": -0.68, "Löwdin_charge_e": -0.36, "I–Zr": {"length_Å": 3.139, "ICOHP_eV": -1.94, "ICOBI": 0.41}}], "lowest_and_highest_added_atom_over_the_starting_top_Å": [2.68, 2.68], "mean_distance_to_the_nearest_like_added_atom_Å": {"I": 6.47}, "the_surface's_atoms": [{"atoms": "4 Zr, bonded to 1 I of the added atoms", "rise_Å": 0.13, "Bader_charge_e": [1.99, 2.08], "change_of_Löwdin_charge_e": 0.05, "back_bonds_an_atom": {"before": 5.0, "kept": 5.0}, "kept_back_bonds": {"to": "N", "length_Å": [2.268, 2.294], "ICOHP_eV": [-3.69, -3.42], "ICOBI": [0.581, 0.532]}}], "broken_back_bonds_in_the_cell": 0}, "levels_eV": {"work_function_before_and_after": {"r²SCAN+rVV10": [2.29, 4.48], "RPBE": [2.13, 4.36], "rev-vdW-DF2": [2.72, 4.69]}, "its_change": {"r²SCAN+rVV10": 2.19, "RPBE": 2.23, "rev-vdW-DF2": 1.97}}, "other_structures": {"others_that_r²SCAN+rVV10_relaxed_to_within_0.01_to_0.2_eV_a_cell": 3, "some_with_other_sites_or_bonds (which needn't be the next lowest)": [{"r²SCAN+rVV10_energy_above_this_one_eV_a_cell": 0.06, "added_atoms": "2 I bonded to 1 Zr. Broken bonds of the surface's own: 0."}]}, "structure": {"about": "Relaxed in r²SCAN+rVV10, in Cartesian Å, and without its 32 deepest atoms.", "cell": [[9.154, 0.0, 0.0], [0.0, 9.154, 0.0], [0.0, 0.0, 26.0]], "added": ["I 3.43 8.01 11.60", "I 8.01 3.43 11.60"], "others": ["N 0.00 6.86 8.92", "N 2.29 4.58 8.91", "N 4.58 2.29 8.91", "N 6.86 0.00 8.91", "Zr 6.88 2.30 8.90", "Zr 4.57 9.14 8.90", "Zr 9.14 4.57 8.90", "Zr 2.30 6.88 8.90", "Zr 9.15 9.15 8.78", "Zr 4.57 4.57 8.78", "Zr 2.29 2.29 8.78", "Zr 6.87 6.87 8.78", "N 6.83 4.61 8.77", "N 2.25 0.04 8.77", "N 0.03 2.25 8.77", "N 4.61 6.83 8.77", "N 4.58 9.15 6.66", "N 6.87 2.29 6.66", "N 9.15 4.58 6.66", "N 2.29 6.87 6.66", "N 0.00 0.00 6.63", "N 4.58 4.58 6.63", "N 6.87 6.87 6.63", "N 2.29 2.29 6.63", "Zr 0.01 6.85 6.58", "Zr 2.27 4.59 6.58", "Zr 4.59 2.27 6.58", "Zr 6.85 0.01 6.58", "Zr 6.88 4.57 6.55", "Zr 9.14 2.30 6.55", "Zr 4.57 6.88 6.55", "Zr 2.30 9.14 6.55"]}, "run_times": ["r²SCAN+rVV10 relaxation of the starting surface in our DFT code, with other functionals' single points (64 atoms): 1,320 s on 16 vCPUs (AMD EPYC).", "r²SCAN+rVV10 relaxations of a gas in our DFT code, with other functionals' single points, 5 runs (1 to 2 atoms): 29 to 745 s each on 8 vCPUs (AMD EPYC, Intel Xeon).", "relaxations with the treatment undone, on the learned potential PET-MAD-S (1.6): 19 s on 32 vCPUs (AMD EPYC 9755).", "r²SCAN+rVV10 relaxations of the surfaces that products leave behind, in our DFT code, with other functionals' single points, 2 runs (63 to 65 atoms): 654 to 674 s each on 32 vCPUs (AMD EPYC, Intel Xeon).", "basin hopping on the learned potentials PET-MAD-XS and PET-MAD-S (1.6), 2 runs (66 atoms): 490 to 665 s each on 16 vCPUs (AMD EPYC, Intel Xeon).", "r²SCAN+rVV10 relaxations of a coverage's candidates in our DFT code, with other functionals' single points (66 atoms): 1,499 s on 32 vCPUs (AMD EPYC).", "relaxations with a learned potential, and not DFT (66 atoms): 1 s on one shared H100."]}